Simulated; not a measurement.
{"what": "Modifying a surface, as before an etch: added HF, on a rearranged form of fluorinated rutile TiO₂(110), with terminal F and bridging F", "coverage": "8 HF molecules in the cell, which is 7.0 per nm², or 4/3 for each (1×1) cell of the unreconstructed face", "series": "The coverage changes, through 1, 2, 4, 6 and 8 in the cell.", "method": "Plane-wave PAW DFT in our DFT code, with a smooth cutoff centred on 570 eV, a Γ-centred 2×2 mesh, a dipole correction, and Gaussian smearing of 0.02 eV, extrapolated to zero. Slabs and gases were relaxed in r²SCAN+rVV10. RPBE, rev-vdW-DF2 and HSE06 are single points on the r²SCAN+rVV10 structures and lattice, and of those only rev-vdW-DF2 has dispersion. The cell keeps the untreated lattice, so a modified layer can be strained. Energies have no zero-point, thermal or spin–orbit terms, and none is a barrier. Each slab's energy had a search for lower electronic states, spin-polarised ones included (a lighter one in HSE06). Each gas is the lowest of a few shapes, in each functional's own lowest spin, which needn't be the measured ground state.", "starting_surface": "Ti₃₆F₁₂H₁₂O₇₂, over 114.8 Å². The slab was cut from the bulk crystal, with 3 trilayers, of which the lowest is held. Some of the top layer's O were each exchanged for two F, at places that were sought with the learned potential PET-MAD and ranked in r²SCAN+rVV10. Its back has split water, which stands in for the crystal below. Binding on this face swings with the number of layers. On the bare slab, split water is bound about 0.1 eV (8%) more strongly than the mean for six and seven layers, and NH₃ within 2% of it. The slab's highest filled level lies in its lower half, about 0.3 eV inside the upper half's gap. The slab's lowest empty level lies in its lower half, about 0.2 eV inside the upper half's gap. This is the ordered form. One in which a few F have changed places with in-plane O is lower by about 0.01 eV for each F. All that, and any count in its name, describes the surface as it was first made. A further search with nothing added, on learned potentials and then in DFT, found a rearranged form, which is the start here. Its energy against the first, in eV a cell, is -0.50 in r²SCAN+rVV10, -1.44 in RPBE and -0.67 in rev-vdW-DF2. Back bonds broken: 5 Ti–O and 2 Ti–F. New ones: 1 Ti–F and 2 Ti–O. Some F has gone into the slab, down to 1.4 Å under the first form's top cation. Atoms other than H, N, O, S and halogens that lie over 1.2 Å from the first places that they best match: 1 Ti (up to 2.4 Å; 1 lifted, by up to 2.0). Its top, from which heights count, lies 1.7 Å above the first form's. A real surface needn't have this form.", "search": "Basin hopping with short anneals, on the learned potentials PET-MAD-XS and PET-MAD-S (1.6), which have no spin, tried 12,664 structures, with the added atoms on the surface, in its bonds and beneath it. From the lowest, 200 more were tried on another learned potential. The lowest from a search that began on the surface as it was first made was a start and a candidate too. The lowest structures at a neighbouring coverage (after a further search) were also tried here, first on a learned potential. The surface's own atoms could move, but none was added or lost. A structure didn't count if a molecule had come off (but for a hydride that hydrogen bonds hold), if two like added atoms had bonded, if one lay among the held atoms, or if it stood over 6 Å above the starting top. DFT calculated 24 of them and relaxed 16, with PET-MAD-S choosing the optimiser's steps. The lowest in this cell needn't be the real surface's form, nor one that it can reach.", "known_errors": "This surface's values haven't been checked against measurements. On elemental metals, r²SCAN+rVV10 overbound 14 measured adatoms by a mean 12% of their bonds (0.41 eV), and RPBE erred by 5%. Against nine measured enthalpies of reactions among main-group gases, the bare electronic energies were off by a mean 2% (0.16 eV) in r²SCAN+rVV10, 8% in RPBE, 5% in rev-vdW-DF2 and 2% in HSE06. Against four of tungsten's fluorides, which also lack spin–orbit coupling, r²SCAN+rVV10 overbound by a mean 7% (0.9 eV). Removal energies haven't been checked against measurements, and aren't etch rates. They can jump by several eV between coverages, with how well the hole heals. Of about 1,600 whose remaining atoms another calculation also reached, a fifth were over 10% lower with the rest in its lowest known form. RPBE's removal energies can be far below the others'. In one test each on Si, TiN and HfO₂, relaxing the slabs in RPBE at its own volume raised them by 1, 5 and 19% (up to 0.65 eV), which closed under a fifth of that difference. A second search, twice as hard and from another seed, ended over 0.05 eV a cell above or below the first in 3 of 78 plain overlayers, and in 33 of 76 rebuilt layers. Those 33 differed by a median 3% of the mean reaction energy (0.04 eV), and four by over 10%. On the same structures and one k-point, VASP differed from our DFT code by a mean 0.7% in both 173 reaction energies (0.01 eV) and 100 removal energies (0.03 eV). Lower structures can still have been missed. A rebuilt layer's shift of levels depends on the structure that its search ended in, which all the methods share. In 76 such layers a second search moved it by a mean 22% (0.24 eV) in r²SCAN+rVV10, and by up to 2 eV, with a change of sign. It moved 78 plain overlayers' shifts by a mean 4%, and seven of those by 0.05 to 0.5 eV.", "lowest_structure_in_r²SCAN+rVV10": "Back bonds broken in the cell: 19 (4 of them to the starting surface's bridging OH, NHₓ or F). Added atoms that lie beneath a neighbour, other than H on N, O or a halogen: 1. Atoms other than H, N, O, S and halogens that lie over 1.2 Å from the starting places that they best match: 2 Ti (up to 5.7 Å; 2 lifted by over 1.5 Å, and at most 3.5). Still whole: 0 of the 8 HF. New bonds among the surface's own atoms: 3 Ti–O and 4 Ti–F. Formed, and still on the surface: 3 H₂O (3 bonded to an atom of the surface).", "reaction_energies_eV (negative is downhill)": [{"reaction": "HF(g) → HF(surface, split or whole)", "mean_from_the_starting_surface": {"r²SCAN+rVV10": -0.94, "RPBE": -0.6, "rev-vdW-DF2": -0.82, "HSE06": -0.77}, "methods_on_its_sign": "they agree", "mean_from_6_to_8_in_the_cell": {"r²SCAN+rVV10": -0.74, "RPBE": -0.54, "rev-vdW-DF2": -0.68, "HSE06": -0.51}}], "taking_off_an_atom": {"about": "The energy to take one atom of the surface into the gas, alone or with ligands from within 5 Å. PET-MAD-S ranked up to 12 unlike atoms that have enough within that reach, mostly with only their own and the nearest others, and DFT relaxed what the easiest of those left behind. That had no further search, so each value is an upper bound on its reaction's energy in this cell. A lone atom was taken from a modified site. Bonds and moves are net changes, since a like atom can drop into the hole. Only these products were tried.", "from_this_surface": [{"leaves_as": "TiF₄(g)", "its_unpaired_electrons_in_r²SCAN+rVV10": 0, "energy_eV": {"r²SCAN+rVV10": 1.52, "RPBE": 0.03, "rev-vdW-DF2": 1.06, "HSE06": 0.84}, "methods_on_the_sign": "too near zero to tell", "bonds_cut": {"Ti–O": 1, "Ti–F": 2}, "net_bonds_gained_by_the_rest": {"Ti–O": 1}, "its_ligands": "It had 4 of its 4 ligands already.", "atoms_tried": 3, "largest_move_of_the_rest_Å": 4.18}, {"leaves_as": "H₂O(g)", "its_unpaired_electrons_in_r²SCAN+rVV10": 0, "energy_eV": {"r²SCAN+rVV10": 1.34, "RPBE": 0.47, "rev-vdW-DF2": 1.1, "HSE06": 0.98}, "methods_on_the_sign": "they agree", "bonds_cut": {"Ti–O": 1}, "its_ligands": "It had 2 of its 2 ligands already.", "atoms_tried": 3, "largest_move_of_the_rest_Å": 1.02}]}, "the_modified_layer": {"about": "All in r²SCAN+rVV10, as means over each group. For the surface's own atoms, two numbers are the values before and after the modification. Bonds are judged by distance. A back bond joins two of the starting surface's atoms, other than H and terminal groups, and counts as broken once it's 25% longer or another atom has gone into it. ICOHP (more negative for a stronger covalent bond, and not a bond energy) and the bond order ICOBI come from our DFT code's own, still provisional projection, and compare only between bonds of the same elements. Bader's charges are left out where their basins are in doubt. Löwdin's depend on the projection, and show only trends. The starting surface already has atoms like the added ones, so which count as added, here and in the structure, goes only by matching their places, and differs from the net change. That also counts any contact that has only slipped across our limit for a bond, with hardly a move.", "added_atoms": [{"atoms": "5 F, bonded to 1 Ti", "height_over_those_Å": 0.55, "Bader_charge_e": -0.62, "Löwdin_charge_e": -0.4, "F–Ti": {"length_Å": 1.773, "range_Å": [1.75, 1.83], "ICOHP_eV": -5.95, "ICOBI": 0.89}}, {"atoms": "2 F, bonded to 2 Ti", "height_over_those_Å": 0.19, "Bader_charge_e": -0.72, "Löwdin_charge_e": -0.48, "F–Ti": {"length_Å": 1.976, "range_Å": [1.94, 2.01], "ICOHP_eV": -3.34, "ICOBI": 0.39}}, {"atoms": "1 F, bonded to 2 Ti, with at least one of those over 0.6 Å above it", "height_over_those_Å": -0.82, "Bader_charge_e": -0.72, "Löwdin_charge_e": -0.48, "F–Ti": {"length_Å": 1.979, "ICOHP_eV": -3.19, "ICOBI": 0.38}}, {"atoms": "8 H, bonded to 1 O", "height_over_those_Å": 0.0, "Bader_charge_e": 0.65, "Löwdin_charge_e": 0.43, "H–O": {"length_Å": 0.974, "ICOHP_eV": -9.33, "ICOBI": 0.74}}], "net_change_in_the_count_of_F_atoms, by_their_bonds_to_atoms_other_than_H": {"F with 1": 4, "F with 2": 3, "F with 3": 1}, "lowest_and_highest_added_atom_over_the_starting_top_Å": [-4.67, 1.07], "mean_distance_to_the_nearest_like_added_atom_Å": {"F": 3.16, "H": 2.11}, "the_surface's_atoms": [{"atoms": "2 O, bonded to 1 H of the added atoms", "rise_Å": -0.02, "Bader_charge_e": [-1.11, -1.24], "change_of_Löwdin_charge_e": -0.08, "back_bonds_an_atom": {"before": 2.5, "kept": 2.0, "broken": 0.5}, "kept_back_bonds": {"to": "Ti", "length_Å": [1.891, 2.006], "ICOHP_eV": [-5.1, -3.62], "ICOBI": [0.796, 0.52]}}, {"atoms": "1 O, bonded to 2 H of the added atoms", "rise_Å": 0.12, "Bader_charge_e": [-1.14, -1.23], "change_of_Löwdin_charge_e": 0.05, "back_bonds_an_atom": {"before": 3.0, "kept": 0.0, "broken": 3.0, "new": {"Ti": 1.0}}}, {"atoms": "2 lifted O, bonded to 2 H of the added atoms", "rise_Å": 3.4, "Bader_charge_e": [-1.18, -1.22], "change_of_Löwdin_charge_e": 0.06, "back_bonds_an_atom": {"before": 3.0, "kept": 1.0, "broken": 2.0}, "kept_back_bonds": {"to": "Ti", "length_Å": [1.922, 2.083], "ICOHP_eV": [-4.56, -2.79], "ICOBI": [0.699, 0.379]}}, {"atoms": "6 Ti, bonded to 1 F of the added atoms", "rise_Å": -0.1, "Bader_charge_e": [2.39, 2.41], "change_of_Löwdin_charge_e": 0.02, "back_bonds_an_atom": {"before": 5.5, "kept": 4.3, "broken": 1.2, "new": {"F": 0.2}}, "kept_back_bonds": {"to": "F, O", "length_Å": [1.987, 1.932], "ICOHP_eV": [-3.85, -4.52], "ICOBI": [0.553, 0.677]}}, {"atoms": "1 lifted Ti, bonded to 2 F of the added atoms", "rise_Å": 3.37, "Bader_charge_e": [2.41, 2.48], "change_of_Löwdin_charge_e": 0.13, "back_bonds_an_atom": {"before": 5.0, "kept": 1.0, "broken": 4.0, "new": {"F": 1.0}}, "kept_back_bonds": {"to": "O", "length_Å": [1.865, 2.087], "ICOHP_eV": [-5.23, -2.75], "ICOBI": [0.827, 0.37]}}, {"atoms": "1 lifted Ti, bonded to 3 F of the added atoms", "rise_Å": 3.51, "Bader_charge_e": [2.39, 2.5], "change_of_Löwdin_charge_e": 0.19, "back_bonds_an_atom": {"before": 6.0, "kept": 1.0, "broken": 5.0, "new": {"F": 1.0}}, "kept_back_bonds": {"to": "O", "length_Å": [1.979, 2.079], "ICOHP_eV": [-3.9, -2.84], "ICOBI": [0.572, 0.388]}}], "broken_back_bonds_in_the_cell": 19}, "levels_eV": {"about": "The edges are the highest filled and lowest empty levels on the mesh, from the vacuum over the top face. The whole slab's are often states of its untreated back, so the upper half's take only levels with a third or more of their weight above about the starting slab's middle, and can jump by 1 eV or more as a level crosses that share. They are a thin slab's, which may be surface states, and aren't the bulk's ionisation energy or electron affinity.", "edges": {"r²SCAN+rVV10": {"before": {"whole_slab": [-8.79, -6.57], "upper_half": [-9.17, -6.19]}, "after": {"whole_slab": [-8.4, -6.17], "upper_half": [-8.84, -5.62]}}, "HSE06": {"before": {"whole_slab": [-9.61, -6.24], "upper_half": [-10.01, -5.81]}, "after": {"whole_slab": [-9.2, -5.82], "upper_half": [-9.66, -5.26]}}}, "rise_of_the_vacuum_level_over_the_held_atoms'_potential": {"r²SCAN+rVV10": -0.4, "RPBE": -0.36, "rev-vdW-DF2": -0.37, "HSE06": -0.42}}, "other_structures": {"others_that_r²SCAN+rVV10_relaxed_to_within_0.01_to_0.2_eV_a_cell": 3, "some_with_other_sites_or_bonds (which needn't be the next lowest)": [{"r²SCAN+rVV10_energy_above_this_one_eV_a_cell": 0.01, "added_atoms": "8 H bonded to 1 O; 4 F bonded to 1 Ti; 2 F bonded to 2 Ti; 2 F bonded to 2 Ti, with at least one of those over 0.6 Å above it. Broken bonds of the surface's own: 18. New ones: 4."}, {"r²SCAN+rVV10_energy_above_this_one_eV_a_cell": 2.95, "added_atoms": "8 H bonded to 1 F; 7 F bonded to 1 H; 1 F bonded to 1 Ti. Broken bonds of the surface's own: 0."}]}, "structure": {"about": "Relaxed in r²SCAN+rVV10, in Cartesian Å, and without its 60 deepest atoms.", "cell": [[10.972, 0.0, 0.0], [3.312, 10.46, 0.0], [0.0, 0.0, 30.0]], "added": ["F 3.88 10.27 15.46", "F 9.27 7.02 15.39", "F 7.49 5.00 15.34", "H 6.14 9.14 14.73", "H 9.53 3.65 14.29", "F 7.02 7.38 14.07", "F 10.89 1.97 13.93", "H 6.78 9.91 13.53", "H 10.46 4.61 13.49", "H 5.81 7.55 12.91", "F 11.42 6.65 10.92", "F 4.27 1.41 10.90", "F 3.09 8.54 10.90", "H 4.78 4.53 10.48", "H 4.78 6.09 10.38", "H 11.74 9.05 9.72"], "others": ["F 2.13 2.01 15.44", "F 3.89 7.60 14.38", "Ti 1.31 0.94 14.34", "O 6.16 9.99 14.28", "Ti 8.32 6.10 14.26", "O 9.74 4.59 14.15", "F 12.57 8.41 13.18", "F 3.62 10.00 12.81", "Ti 3.26 8.01 12.80", "F 2.32 1.51 12.76", "F 9.43 6.78 12.75", "F 7.31 5.19 12.71", "O 5.23 7.89 12.19", "F 2.75 6.26 12.19", "F 11.39 4.36 12.08", "F 7.57 9.57 12.05", "F 6.63 0.90 12.04", "O 9.07 2.67 12.00", "O 2.70 3.62 10.99", "O 9.15 0.21 10.95", "O 9.87 8.85 10.92", "Ti 8.04 1.62 10.92", "O 11.44 1.86 10.86", "O 7.59 7.09 10.84", "O 5.20 5.34 10.84", "F 6.85 3.34 10.81", "Ti 10.17 3.44 10.80", "Ti 9.52 7.09 10.77", "Ti 2.40 1.86 10.77", "Ti 7.29 5.23 10.76", "O 5.27 10.27 10.75", "O 9.12 5.06 10.73", "Ti 6.22 8.69 10.70", "Ti 1.80 5.19 10.69", "Ti 8.87 10.34 10.68", "Ti 10.97 0.03 10.65", "O 6.70 0.81 9.54", "O 11.51 4.35 9.52", "O 7.63 9.55 9.52", "O 9.09 2.55 9.52", "O 2.79 5.96 9.46", "O 5.34 7.83 9.44", "O 9.56 7.00 8.87", "O 2.40 1.76 8.87", "O 7.15 5.23 8.85", "O 14.27 10.44 8.84", "O 11.92 8.72 8.82", "O 4.76 3.50 8.78", "Ti 3.64 2.67 7.60", "Ti 5.93 4.29 7.60", "Ti 2.86 6.10 7.58", "Ti 11.46 4.33 7.58", "Ti 5.24 7.81 7.58", "Ti 6.69 0.85 7.57", "O 9.51 4.49 7.57", "O 7.14 2.74 7.57", "O 4.76 1.01 7.55", "Ti 9.08 2.60 7.55", "Ti 10.71 7.78 7.54", "O 3.30 7.98 7.54", "O 11.01 2.45 7.54", "O 5.69 9.74 7.54", "Ti 7.63 9.57 7.53", "O 4.80 5.94 7.53", "O 8.63 0.71 7.52", "O 11.88 6.24 7.52", "O 9.56 9.43 7.52", "O 7.21 7.69 7.50", "Ti 8.30 6.06 7.49", "Ti 1.28 0.88 7.48", "O 2.41 4.18 7.48", "Ti 13.11 9.57 7.47"]}, "run_times": ["r²SCAN+rVV10 relaxation of the starting surface in our DFT code, with other functionals' single points, 2 runs (132 atoms): 666 to 980 s each on 16 vCPUs (AMD EPYC, Intel Xeon).", "r²SCAN+rVV10 relaxations of a gas in our DFT code, with other functionals' single points, 3 runs (2 to 5 atoms): 167 to 1,851 s each on 8 vCPUs (AMD EPYC).", "relaxations with the treatment undone, on the learned potential PET-MAD-S (1.6): 132 s on 16 vCPUs (Intel Xeon).", "HSE06 single points in our DFT code, from r²SCAN+rVV10's states, 2 runs (132 to 148 atoms): 2,094 to 4,298 s each on 32 vCPUs (Intel Xeon).", "basin hopping on the learned potentials PET-MAD-XS and PET-MAD-S (1.6), 4 runs (148 atoms): 4,124 to 6,058 s each on 16 vCPUs (AMD EPYC).", "random changes to structures, with no calculation: 16 s on 4 vCPUs (Intel Xeon).", "relaxations with a learned potential, and not DFT, 2 runs (148 atoms): 5 to 50 s each on one shared H100.", "r²SCAN+rVV10 relaxations of a coverage's candidates in our DFT code, with other functionals' single points, 2 runs (148 atoms): 1,464 to 3,843 s each on 16 vCPUs (AMD EPYC, Intel Xeon 6975P-C).", "r²SCAN+rVV10 relaxations of the surfaces that products leave behind, in our DFT code, with other functionals' single points (145 atoms): 2,388 s on 16 vCPUs (Intel Xeon)."]}